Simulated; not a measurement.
{"material": "PtCoO₂ on Ga₂AsP(001)", "family": "metallic compounds on III–V and II–VI semiconductors", "design": {"semiconductor": "Ga2AsP", "face": "(001)", "contact": "PtCoO2"}, "name": "PtCoO₂ on Ga₂AsP(001)", "semiconductor": "Ga2AsP", "semiconductor_face": "(001)", "contact": "PtCoO2", "contact_structure": "delafossite", "contact_space_group": "R-3m", "spin": "none, so any magnetic order is left out", "terminating_element": null, "segregated_element": null, "method": "Periodic cells of alternating semiconductor and contact, each with two interfaces and its own orientation of the contact, which takes the strain. The learned potential PET-MAD chose each cell's endings and arrangement. Our DFT code then relaxed all but the semiconductor's middle in r²SCAN (PAW, 480 eV). A barrier joins r²SCAN's Fermi level to the bulk's HSE06 band edges through the electrostatic potential in that middle, with spin–orbit coupling in the valence edge. It and the interface energy are means of the cell's two interfaces. The interface energy is against the bulk semiconductor and the strained contact, whose strain energy is the learned potential's, at the chemical potentials given, which are in the middle of any range that is left free, and against the pure element for any added atoms. That with no reservoir has each cell at the potentials that favour it least, of those that the two crystals allow with the difference between the two mixed elements held as given. A relaxation has settled once its forces are under 0.12 eV/Å and the next step promises under 0.03 eV, or once they are under 0.35 eV/Å and two steps have gained under 0.03 eV.", "check_against_measurements": {"summary": "This method failed its comparison with measurements on such contacts. Against 47 published barriers of cleanly laid contacts on III–V crystals, nearly all pure metals and two on an antimony-covered face, it was 0.30 eV off (root mean square), and 0.19 eV too low on average. The difference between two contacts on one crystal was 0.22 eV off, which is worse than the 0.17 eV of predicting none, though the difference between two semiconductors under one metal did beat that. These compounds, the ordered alloys and interface energies are unchecked. So these values are this method's, and aren't known to be a real contact's.", "properties": {}}, "notes": ["arsenic's chemical potential is against its layers as r²SCAN relaxed them, which lie much further apart than in grey arsenic", "every interface is clean and at 0 K; the search lets the outer 3 to 4 Å of each crystal mix, which for a reactive metal can take up most or all of the contact, as that may be only 11 Å thick", "the search is short and can miss the lowest arrangement, and the barriers have no image lowering or band bending", "the k-mesh is shifted to leave out the zone's centre, so states at a band's very edge aren't sampled; a negative barrier means that the Fermi level lies in the band, and its size is rough", "VASP supplied the band edges' small steps from the k-mesh to the true extrema, and the spin–orbit shift", "the two mixed elements' chemical potentials differ as the energies of formation of GaAs and GaP do, or as nearly as the contact allows", "Ga₂AsP is an ordered crystal, which stands for the alloy with equal parts"], "caution": "Some of these results are doubtful; see the notes after them.", "electron_barrier_eV": 0.91, "hole_barrier_eV": 0.9, "hse06_band_gap_eV": 1.81, "interface_energy_J_per_m2": -1.71, "interface_energy_with_no_reservoir_J_per_m2": 0.59, "values_are": "means over the cells", "cells_without_a_result": 0, "barrier_standard_error_eV": 0.37, "barrier_standard_error_is": "from the difference between a cell's two interfaces", "chemical_potentials_against_the_elements_eV": {"Ga": -0.44, "As": -0.44, "P": -0.59, "Pt": -1.44, "Co": -1.44, "O": -0.72}, "cells": [{"contact_face": "(0001)", "contact_strains_percent": [-0.5, -1.5], "area_angstrom2": 108.1, "formula": "As28Co47Ga63O98P28Pt32", "electron_barrier_eV": 0.77, "hole_barrier_eV": 1.03, "interface_energy_J_per_m2": -1.63, "rough_electron_barriers_at_the_semiconductors_upper_and_lower_faces_from_the_field_in_its_middle_eV": [0.33, 1.21], "k_mesh": [6, 2, 1], "largest_force_eV_per_angstrom": 0.044, "relaxation_settled": true, "thickest_mixed_layer_angstrom": 3.4, "contact_atoms": 177, "contact_atoms_over_3.6_angstrom_from_the_semiconductors": 99, "structure_from_the_learned_potential": {"lattice_angstrom": [[3.93, 3.931, 0.0], [-15.722, 11.792, 0.0], [-3.067, -1.004, 39.382]], "species": ["O", "O", "O", "O", "O", "O", "O", "O", "O", "O", "O", "O", "O", "O", "O", "O", "Co", "Co", "Co", "Co", "Co", "Co", "Co", "Co", "Co", "Co", "Co", "Co", "Co", "Co", "Co", "Ga", "O", "O", "O", "O", "O", "O", "O", "O", "O", "O", "O", "O", "O", "O", "O", "O", "Ga", "Ga", "Ga", "Ga", "Ga", "Ga", "O", "As", "As", "As", "As", "As", "As", "As", "Ga", "Ga", "Ga", "Ga", "Ga", "Ga", "Ga", "P", "P", "P", "P", "P", "P", "P", "Ga", "Ga", "Ga", "Ga", "Ga", "Ga", "Ga", "As", "As", "As", "As", "As", "As", "As", "Ga", "Ga", "Ga", "Ga", "Ga", "Ga", "Ga", "P", "P", "P", "P", "P", "P", "P", "Ga", "Ga", "Ga", "Ga", "Ga", "Ga", "Ga", "As", "As", "As", "As", "As", "As", "As", "Ga", "Ga", "Ga", "Ga", "Ga", "Ga", "Ga", "P", "P", "P", "P", "P", "P", "P", "Ga", "Ga", "Ga", "Ga", "Ga", "Ga", "Ga", "As", "As", "As", "As", "As", "As", "As", "Ga", "Ga", "Ga", "Ga", "Ga", "Ga", "Ga", "P", "P", "P", "P", "P", "P", "P", "O", "Ga", "Ga", "Ga", "Ga", "Ga", "Ga", "Ga", "O", "O", "O", "O", "O", "O", "O", "O", "O", "O", "O", "O", "O", "O", "O", "O", "Co", "Co", "Co", "Co", "Co", "Co", "Co", "Co", "Co", "Co", "Co", "Co", "Co", "Co", "Co", "Co", "O", "O", "O", "O", "O", "O", "O", "O", "O", "O", "O", "O", "O", "O", "O", "O", "Pt", "Pt", "Pt", "Pt", "Pt", "Pt", "Pt", "Pt", "Pt", "Pt", "Pt", "Pt", "Pt", "Pt", "Pt", "Pt", "O", "O", "O", "O", "O", "O", "O", "O", "O", "O", "O", "O", "O", "O", "O", "O", "Co", "Co", "Co", "Co", "Co", "Co", "Co", "Co", "Co", "Co", "Co", "Co", "Co", "Co", "Co", "Co", "O", "O", "O", "O", "O", "O", "O", "O", "O", "O", "O", "O", "O", "O", "O", "O", "Pt", "Pt", "Pt", "Pt", "Pt", "Pt", "Pt", "Pt", "Pt", "Pt", "Pt", "Pt", "Pt", "Pt", "Pt", "Pt"], "cartesian_positions_angstrom": [[-3.254, 3.152, -14.794], [-3.997, 5.873, -14.782], [-11.622, 15.452, -14.786], [-9.482, 7.315, -14.772], [-7.483, 9.316, -14.779], [-10.182, 10.023, -14.796], [-6.723, 6.594, -14.748], [-2.084, 7.828, -14.766], [-12.857, 10.764, -14.776], [-13.589, 13.501, -14.766], [1.375, 4.39, -14.755], [-0.549, 2.457, -14.758], [-1.32, 5.148, -14.746], [-10.897, 12.756, -14.753], [-8.266, 12.027, -14.747], [-4.783, 8.616, -14.709], [-7.92, 7.748, -13.858], [-4.421, 4.293, -13.892], [-11.304, 11.159, -13.847], [2.937, 4.829, -13.824], [-8.646, 10.421, -13.852], [-13.996, 11.925, -13.831], [-12.031, 13.906, -13.806], [-10.61, 8.499, -13.792], [0.259, 5.563, -13.778], [-1.728, 3.563, -13.785], [0.998, 2.84, -13.768], [-5.953, 9.721, -13.746], [-2.465, 6.292, -13.756], [-3.204, 8.959, -13.743], [-9.349, 13.185, -13.732], [-5.158, 7.001, -13.584], [-2.11, 2.016, -12.831], [-11.712, 9.668, -12.82], [-4.367, 10.185, -12.793], [-0.868, 6.746, -12.798], [-12.41, 12.31, -12.804], [-9.034, 8.881, -12.845], [0.586, 1.205, -12.804], [-7.123, 10.891, -12.809], [-2.905, 4.68, -12.786], [-0.158, 4.0, -12.762], [-3.544, 7.434, -12.744], [-10.536, 14.397, -12.746], [2.609, 3.302, -12.739], [-5.523, 5.314, -12.708], [-6.466, 8.111, -12.652], [-9.771, 11.634, -12.506], [-11.704, 15.576, -11.456], [-4.27, 4.326, -11.385], [-7.648, 7.313, -11.261], [-8.234, 11.036, -11.328], [-11.448, 11.827, -11.258], [-0.076, 4.041, -10.919], [-7.678, 12.337, -10.223], [-0.05, 1.88, -9.831], [-4.004, 6.24, -9.775], [-0.039, 6.152, -9.791], [-3.85, 9.293, -9.748], [-11.724, 13.774, -9.772], [-7.913, 9.303, -9.742], [-11.722, 10.028, -9.613], [-5.838, 9.73, -8.388], [-2.043, 5.937, -8.344], [-5.896, 5.864, -8.277], [1.933, 1.991, -8.366], [-1.999, 2.006, -8.313], [-9.829, 13.846, -8.256], [-9.76, 9.786, -8.21], [-13.758, 11.858, -6.949], [-9.854, 7.784, -6.973], [-9.791, 11.825, -6.971], [-1.951, 7.841, -6.922], [-5.915, 7.837, -6.933], [1.962, 3.94, -6.998], [-1.964, 3.96, -6.981], [-11.791, 11.792, -5.61], [-7.861, 7.862, -5.61], [-7.861, 11.792, -5.61], [-3.93, 3.931, -5.61], [-3.93, 7.862, -5.61], [0.0, 0.0, -5.61], [0.0, 3.931, -5.61], [-11.791, 13.758, -4.171], [-7.861, 9.827, -4.171], [-11.791, 9.827, -4.171], [-3.93, 5.896, -4.171], [-3.93, 9.827, -4.171], [0.0, 1.965, -4.171], [0.0, 5.896, -4.171], [-13.756, 13.758, -2.731], [-9.826, 9.827, -2.731], [-9.826, 13.758, -2.731], [-5.896, 5.896, -2.731], [-5.896, 9.827, -2.731], [-1.965, 1.965, -2.731], [-1.965, 5.896, -2.731], [-13.756, 11.792, -1.39], [-9.826, 7.862, -1.39], [-9.826, 11.792, -1.39], [-1.965, 7.862, -1.39], [-5.896, 7.862, -1.39], [1.965, 3.931, -1.39], [-1.965, 3.931, -1.39], [-11.791, 11.792, -0.048], [-7.861, 7.862, -0.048], [-7.861, 11.792, -0.048], [-3.93, 3.931, -0.048], [-3.93, 7.862, -0.048], [0.0, 0.0, -0.048], [0.0, 3.931, -0.048], [-11.791, 13.758, 1.39], [-7.861, 9.827, 1.39], [-11.791, 9.827, 1.39], [-3.93, 5.896, 1.39], [-3.93, 9.827, 1.39], [0.0, 1.965, 1.39], [0.0, 5.896, 1.39], [-13.756, 13.758, 2.83], [-9.826, 9.827, 2.83], [-9.826, 13.758, 2.83], [-5.896, 5.896, 2.83], [-5.896, 9.827, 2.83], [-1.965, 1.965, 2.83], [-1.965, 5.896, 2.83], [-13.756, 11.792, 4.172], [-9.826, 7.862, 4.172], [-9.826, 11.792, 4.172], [-1.965, 7.862, 4.172], [-5.896, 7.862, 4.172], [1.965, 3.931, 4.172], [-1.965, 3.931, 4.172], [-11.791, 11.792, 5.513], [-7.861, 7.862, 5.513], [-7.861, 11.792, 5.513], [-3.93, 3.931, 5.513], [-3.93, 7.862, 5.513], [0.0, 0.0, 5.513], [0.0, 3.931, 5.513], [-11.812, 13.771, 6.972], [-7.728, 9.805, 6.927], [-11.785, 9.829, 6.992], [-3.933, 5.892, 6.979], [-3.922, 9.81, 6.964], [-0.054, 1.984, 6.961], [-0.028, 5.902, 6.932], [-9.695, 9.745, 8.247], [1.916, 2.078, 8.363], [-2.044, 2.017, 8.384], [-1.952, 5.901, 8.386], [-5.911, 5.86, 8.393], [-9.857, 13.837, 8.419], [-5.821, 9.765, 8.466], [-9.76, 11.708, 9.562], [-2.006, 3.962, 9.75], [-13.99, 11.962, 9.742], [-5.875, 7.757, 9.804], [-9.686, 7.865, 9.772], [1.782, 4.01, 9.775], [-1.961, 7.832, 9.794], [-11.075, 11.258, 10.307], [-7.806, 11.824, 10.85], [-0.214, 0.385, 11.029], [-3.928, 4.093, 11.13], [-3.894, 7.493, 11.148], [-0.147, 3.887, 11.263], [-7.776, 7.721, 11.304], [-12.377, 12.019, 11.421], [-3.933, 5.774, 12.305], [-0.467, 2.244, 12.416], [-1.21, 4.908, 12.602], [-7.442, 9.088, 12.648], [-3.334, 3.046, 12.634], [-4.646, 8.369, 12.649], [-8.108, 11.835, 12.659], [-6.762, 6.487, 12.676], [-13.509, 13.256, 12.666], [-12.813, 10.656, 12.683], [-10.976, 12.583, 12.676], [1.322, 4.227, 12.67], [-11.649, 15.304, 12.676], [-2.034, 7.691, 12.688], [-9.3, 7.188, 12.707], [-10.126, 9.871, 12.737], [-2.417, 6.101, 13.603], [-5.836, 9.534, 13.654], [-1.715, 3.391, 13.634], [1.009, 2.642, 13.65], [-5.141, 6.835, 13.653], [-9.316, 12.982, 13.659], [-8.571, 10.263, 13.674], [-10.498, 8.321, 13.693], [-3.162, 8.815, 13.696], [0.242, 5.373, 13.691], [2.928, 4.643, 13.692], [-13.988, 11.75, 13.713], [-11.254, 10.996, 13.721], [-12.033, 13.724, 13.722], [-4.433, 4.153, 13.73], [-7.825, 7.579, 13.804], [-3.56, 7.206, 14.603], [-2.828, 4.538, 14.605], [-0.155, 3.778, 14.609], [-6.973, 10.652, 14.632], [-9.685, 11.431, 14.638], [0.568, 1.1, 14.634], [-2.127, 1.865, 14.632], [-11.69, 9.431, 14.647], [-0.911, 6.519, 14.644], [-5.545, 5.31, 14.655], [-6.22, 7.976, 14.666], [-10.454, 14.114, 14.654], [2.529, 3.099, 14.654], [-4.316, 9.934, 14.685], [-12.435, 12.165, 14.679], [-8.975, 8.746, 14.695], [-0.887, 6.514, 16.652], [-2.83, 4.537, 16.635], [-5.544, 5.293, 16.663], [-4.313, 9.942, 16.681], [-3.563, 7.226, 16.639], [-6.251, 7.976, 16.673], [-8.981, 8.732, 16.684], [-11.684, 9.445, 16.656], [-10.453, 14.116, 16.659], [-6.993, 10.666, 16.65], [-9.706, 11.421, 16.653], [-12.428, 12.161, 16.672], [0.589, 1.099, 16.65], [-2.114, 1.85, 16.647], [2.549, 3.079, 16.659], [-0.143, 3.794, 16.637], [-0.87, 6.511, 18.65], [-2.837, 4.544, 18.644], [-5.541, 5.285, 18.661], [-4.308, 9.951, 18.676], [-3.572, 7.247, 18.648], [-6.277, 7.982, 18.672], [-8.976, 8.717, 18.679], [-11.68, 9.456, 18.659], [-10.455, 14.123, 18.66], [-7.008, 10.679, 18.662], [-9.718, 11.418, 18.657], [-12.42, 12.158, 18.667], [0.6, 1.103, 18.654], [-2.104, 1.844, 18.651], [2.565, 3.069, 18.657], [-0.135, 3.808, 18.644], [-1.278, 4.95, 19.622], [-3.244, 2.988, 19.629], [-2.014, 7.653, 19.628], [-4.714, 8.387, 19.639], [-3.978, 5.687, 19.627], [-6.681, 6.424, 19.647], [-9.383, 7.157, 19.648], [-8.156, 11.824, 19.629], [-10.861, 12.563, 19.632], [-7.417, 9.123, 19.648], [-10.123, 9.861, 19.639], [-12.826, 10.598, 19.634], [-11.598, 15.269, 19.631], [1.421, 4.215, 19.626], [-13.564, 13.302, 19.632], [-0.544, 2.25, 19.625], [-1.683, 3.396, 20.604], [0.28, 5.359, 20.603], [-2.417, 6.093, 20.595], [-5.115, 6.828, 20.611], [-4.385, 4.131, 20.606], [-3.154, 8.792, 20.604], [-5.853, 9.528, 20.617], [-8.562, 10.27, 20.61], [-11.267, 11.006, 20.611], [-7.824, 7.564, 20.631], [-10.532, 8.3, 20.61], [-9.299, 12.967, 20.599], [-12.003, 13.712, 20.605], [1.015, 2.659, 20.598], [-13.97, 11.744, 20.608], [2.982, 4.623, 20.603], [-4.387, 4.136, 22.626], [-2.404, 6.083, 22.595], [-5.134, 6.826, 22.616], [-7.836, 7.578, 22.647], [-3.146, 8.795, 22.609], [-5.85, 9.519, 22.629], [-8.584, 10.252, 22.611], [-11.296, 11.014, 22.616], [-13.97, 11.749, 22.615], [-10.539, 8.303, 22.605], [-9.307, 12.956, 22.591], [-11.999, 13.702, 22.602], [1.023, 2.656, 22.598], [-1.686, 3.392, 22.613], [2.987, 4.628, 22.608], [0.294, 5.366, 22.61]]}, "structure_relaxed_in_r2scan": {"lattice_angstrom": [[3.93, 3.931, 0.0], [-15.722, 11.792, 0.0], [-3.06, -1.017, 39.365]], "species": ["O", "O", "O", "O", "O", "O", "O", "O", "O", "O", "O", "O", "O", "O", "O", "O", "Co", "Co", "Co", "Co", "Co", "Co", "Co", "Co", "Co", "Co", "Co", "Co", "Co", "Co", "Co", "Ga", "O", "O", "O", "O", "O", "O", "O", "O", "O", "O", "O", "O", "O", "O", "O", "O", "Ga", "Ga", "Ga", "Ga", "Ga", "Ga", "O", "As", "As", "As", "As", "As", "As", "As", "Ga", "Ga", "Ga", "Ga", "Ga", "Ga", "Ga", "P", "P", "P", "P", "P", "P", "P", "Ga", "Ga", "Ga", "Ga", "Ga", "Ga", "Ga", "As", "As", "As", "As", "As", "As", "As", "Ga", "Ga", "Ga", "Ga", "Ga", "Ga", "Ga", "P", "P", "P", "P", "P", "P", "P", "Ga", "Ga", "Ga", "Ga", "Ga", "Ga", "Ga", "As", "As", "As", "As", "As", "As", "As", "Ga", "Ga", "Ga", "Ga", "Ga", "Ga", "Ga", "P", "P", "P", "P", "P", "P", "P", "Ga", "Ga", "Ga", "Ga", "Ga", "Ga", "Ga", "As", "As", "As", "As", "As", "As", "As", "Ga", "Ga", "Ga", "Ga", "Ga", "Ga", "Ga", "P", "P", "P", "P", "P", "P", "P", "O", "Ga", "Ga", "Ga", "Ga", "Ga", "Ga", "Ga", "O", "O", "O", "O", "O", "O", "O", "O", "O", "O", "O", "O", "O", "O", "O", "O", "Co", "Co", "Co", "Co", "Co", "Co", "Co", "Co", "Co", "Co", "Co", "Co", "Co", "Co", "Co", "Co", "O", "O", "O", "O", "O", "O", "O", "O", "O", "O", "O", "O", "O", "O", "O", "O", "Pt", "Pt", "Pt", "Pt", "Pt", "Pt", "Pt", "Pt", "Pt", "Pt", "Pt", "Pt", "Pt", "Pt", "Pt", "Pt", "O", "O", "O", "O", "O", "O", "O", "O", "O", "O", "O", "O", "O", "O", "O", "O", "Co", "Co", "Co", "Co", "Co", "Co", "Co", "Co", "Co", "Co", "Co", "Co", "Co", "Co", "Co", "Co", "O", "O", "O", "O", "O", "O", "O", "O", "O", "O", "O", "O", "O", "O", "O", "O", "Pt", "Pt", "Pt", "Pt", "Pt", "Pt", "Pt", "Pt", "Pt", "Pt", "Pt", "Pt", "Pt", "Pt", "Pt", "Pt"], "cartesian_positions_angstrom": [[-3.259, 3.154, -14.773], [-4.007, 5.884, -14.756], [-11.632, 15.461, -14.773], [-9.493, 7.328, -14.756], [-7.495, 9.336, -14.757], [-10.194, 10.04, -14.789], [-6.73, 6.613, -14.719], [-2.095, 7.837, -14.746], [-12.868, 10.775, -14.771], [-13.597, 13.513, -14.751], [1.366, 4.396, -14.738], [-0.557, 2.461, -14.744], [-1.325, 5.151, -14.719], [-10.904, 12.774, -14.744], [-8.279, 12.041, -14.74], [-4.801, 8.627, -14.685], [-7.933, 7.765, -13.827], [-4.429, 4.303, -13.867], [-11.315, 11.177, -13.842], [2.93, 4.836, -13.803], [-8.666, 10.439, -13.831], [-14.007, 11.934, -13.814], [-12.036, 13.922, -13.783], [-10.621, 8.518, -13.788], [0.255, 5.571, -13.753], [-1.738, 3.568, -13.761], [0.989, 2.846, -13.751], [-5.964, 9.742, -13.721], [-2.477, 6.301, -13.733], [-3.212, 8.972, -13.72], [-9.357, 13.202, -13.726], [-5.17, 7.013, -13.562], [-2.114, 2.014, -12.802], [-11.724, 9.685, -12.816], [-4.38, 10.208, -12.755], [-0.873, 6.756, -12.762], [-12.417, 12.32, -12.782], [-9.062, 8.9, -12.837], [0.577, 1.202, -12.78], [-7.145, 10.918, -12.791], [-2.917, 4.676, -12.752], [-0.157, 3.997, -12.733], [-3.554, 7.443, -12.729], [-10.545, 14.411, -12.732], [2.609, 3.31, -12.708], [-5.528, 5.322, -12.697], [-6.48, 8.123, -12.628], [-9.782, 11.667, -12.448], [-11.739, 15.603, -11.399], [-4.289, 4.282, -11.354], [-7.62, 7.306, -11.204], [-8.229, 11.072, -11.283], [-11.433, 11.825, -11.253], [-0.07, 4.016, -10.89], [-7.596, 12.36, -10.204], [-0.053, 1.866, -9.797], [-4.029, 6.184, -9.792], [-0.06, 6.112, -9.767], [-3.832, 9.312, -9.733], [-11.73, 13.763, -9.768], [-7.903, 9.33, -9.729], [-11.704, 10.045, -9.607], [-5.817, 9.76, -8.392], [-2.088, 5.905, -8.341], [-5.893, 5.86, -8.264], [1.94, 1.973, -8.346], [-2.029, 1.989, -8.298], [-9.828, 13.84, -8.254], [-9.731, 9.799, -8.195], [-13.758, 11.846, -6.939], [-9.851, 7.8, -6.952], [-9.792, 11.835, -6.95], [-1.957, 7.827, -6.917], [-5.906, 7.848, -6.931], [1.963, 3.928, -6.982], [-1.961, 3.942, -6.961], [-11.791, 11.792, -5.61], [-7.861, 7.862, -5.61], [-7.861, 11.792, -5.61], [-3.93, 3.931, -5.61], [-3.93, 7.862, -5.61], [0.0, 0.0, -5.61], [0.0, 3.931, -5.61], [-11.791, 13.758, -4.171], [-7.861, 9.827, -4.171], [-11.791, 9.827, -4.171], [-3.93, 5.896, -4.171], [-3.93, 9.827, -4.171], [0.0, 1.965, -4.171], [0.0, 5.896, -4.171], [-13.756, 13.758, -2.731], [-9.826, 9.827, -2.731], [-9.826, 13.758, -2.731], [-5.896, 5.896, -2.731], [-5.896, 9.827, -2.731], [-1.965, 1.965, -2.731], [-1.965, 5.896, -2.731], [-13.756, 11.792, -1.39], [-9.826, 7.862, -1.39], [-9.826, 11.792, -1.39], [-1.965, 7.862, -1.39], [-5.896, 7.862, -1.39], [1.965, 3.931, -1.39], [-1.965, 3.931, -1.39], [-11.791, 11.792, -0.048], [-7.861, 7.862, -0.048], [-7.861, 11.792, -0.048], [-3.93, 3.931, -0.048], [-3.93, 7.862, -0.048], [0.0, 0.0, -0.048], [0.0, 3.931, -0.048], [-11.791, 13.758, 1.39], [-7.861, 9.827, 1.39], [-11.791, 9.827, 1.39], [-3.93, 5.896, 1.39], [-3.93, 9.827, 1.39], [0.0, 1.965, 1.39], [0.0, 5.896, 1.39], [-13.756, 13.758, 2.83], [-9.826, 9.827, 2.83], [-9.826, 13.758, 2.83], [-5.896, 5.896, 2.83], [-5.896, 9.827, 2.83], [-1.965, 1.965, 2.83], [-1.965, 5.896, 2.83], [-13.756, 11.792, 4.172], [-9.826, 7.862, 4.172], [-9.826, 11.792, 4.172], [-1.965, 7.862, 4.172], [-5.896, 7.862, 4.172], [1.965, 3.931, 4.172], [-1.965, 3.931, 4.172], [-11.791, 11.792, 5.513], [-7.861, 7.862, 5.513], [-7.861, 11.792, 5.513], [-3.93, 3.931, 5.513], [-3.93, 7.862, 5.513], [0.0, 0.0, 5.513], [0.0, 3.931, 5.513], [-11.808, 13.773, 6.968], [-7.734, 9.808, 6.923], [-11.792, 9.831, 6.993], [-3.936, 5.897, 6.969], [-3.927, 9.814, 6.965], [-0.037, 1.986, 6.955], [-0.024, 5.904, 6.926], [-9.701, 9.743, 8.254], [1.927, 2.097, 8.377], [-2.031, 2.018, 8.373], [-1.953, 5.919, 8.382], [-5.91, 5.854, 8.398], [-9.862, 13.866, 8.431], [-5.834, 9.76, 8.47], [-9.747, 11.731, 9.558], [-1.994, 3.971, 9.716], [-14.003, 11.977, 9.744], [-5.877, 7.758, 9.802], [-9.674, 7.871, 9.77], [1.82, 4.035, 9.773], [-1.948, 7.837, 9.796], [-11.061, 11.271, 10.293], [-7.8, 11.907, 10.851], [-0.203, 0.521, 11.088], [-3.89, 4.108, 11.127], [-3.889, 7.473, 11.136], [-0.13, 3.894, 11.217], [-7.767, 7.705, 11.313], [-12.378, 12.015, 11.402], [-3.908, 5.786, 12.196], [-0.385, 2.2, 12.203], [-1.196, 4.883, 12.597], [-7.437, 9.076, 12.639], [-3.334, 3.036, 12.631], [-4.636, 8.36, 12.649], [-8.11, 11.832, 12.65], [-6.764, 6.477, 12.68], [-13.495, 13.242, 12.664], [-12.808, 10.65, 12.672], [-10.976, 12.574, 12.671], [1.323, 4.221, 12.676], [-11.644, 15.296, 12.682], [-2.043, 7.682, 12.71], [-9.298, 7.175, 12.701], [-10.132, 9.859, 12.73], [-2.42, 6.094, 13.615], [-5.834, 9.527, 13.66], [-1.72, 3.38, 13.648], [1.01, 2.628, 13.64], [-5.142, 6.828, 13.668], [-9.315, 12.974, 13.664], [-8.574, 10.249, 13.673], [-10.496, 8.314, 13.696], [-3.162, 8.806, 13.709], [0.24, 5.357, 13.696], [2.926, 4.631, 13.714], [-13.984, 11.741, 13.713], [-11.253, 10.986, 13.72], [-12.031, 13.712, 13.725], [-4.436, 4.143, 13.745], [-7.826, 7.57, 13.807], [-3.566, 7.198, 14.622], [-2.84, 4.544, 14.62], [-0.157, 3.756, 14.614], [-6.978, 10.645, 14.635], [-9.686, 11.422, 14.646], [0.572, 1.095, 14.638], [-2.132, 1.857, 14.644], [-11.689, 9.422, 14.653], [-0.918, 6.489, 14.662], [-5.549, 5.306, 14.668], [-6.229, 7.982, 14.679], [-10.45, 14.104, 14.66], [2.517, 3.072, 14.669], [-4.322, 9.926, 14.693], [-12.429, 12.151, 14.682], [-8.98, 8.74, 14.697], [-0.892, 6.506, 16.652], [-2.837, 4.534, 16.64], [-5.552, 5.292, 16.67], [-4.318, 9.941, 16.685], [-3.566, 7.222, 16.647], [-6.255, 7.974, 16.679], [-8.987, 8.732, 16.686], [-11.686, 9.442, 16.658], [-10.45, 14.109, 16.661], [-6.992, 10.659, 16.656], [-9.707, 11.418, 16.656], [-12.43, 12.159, 16.669], [0.586, 1.096, 16.651], [-2.12, 1.845, 16.652], [2.543, 3.074, 16.659], [-0.145, 3.787, 16.635], [-0.875, 6.509, 18.649], [-2.844, 4.54, 18.643], [-5.548, 5.281, 18.663], [-4.312, 9.948, 18.677], [-3.577, 7.244, 18.648], [-6.282, 7.978, 18.674], [-8.98, 8.714, 18.676], [-11.682, 9.453, 18.654], [-10.459, 14.121, 18.654], [-7.011, 10.675, 18.66], [-9.721, 11.414, 18.652], [-12.425, 12.157, 18.66], [0.594, 1.102, 18.647], [-2.11, 1.842, 18.648], [2.56, 3.069, 18.652], [-0.142, 3.806, 18.638], [-1.283, 4.949, 19.625], [-3.25, 2.985, 19.633], [-2.019, 7.651, 19.635], [-4.718, 8.386, 19.645], [-3.984, 5.684, 19.633], [-6.686, 6.42, 19.654], [-9.386, 7.153, 19.653], [-8.158, 11.821, 19.63], [-10.864, 12.56, 19.63], [-7.42, 9.12, 19.653], [-10.125, 9.858, 19.64], [-12.829, 10.597, 19.632], [-11.602, 15.267, 19.629], [1.416, 4.213, 19.626], [-13.568, 13.301, 19.63], [-0.549, 2.248, 19.625], [-1.688, 3.392, 20.61], [0.274, 5.354, 20.61], [-2.422, 6.088, 20.604], [-5.121, 6.826, 20.62], [-4.39, 4.127, 20.617], [-3.159, 8.787, 20.617], [-5.858, 9.525, 20.63], [-8.567, 10.268, 20.616], [-11.272, 11.003, 20.612], [-7.83, 7.562, 20.642], [-10.536, 8.298, 20.617], [-9.303, 12.965, 20.598], [-12.008, 13.709, 20.605], [1.01, 2.655, 20.601], [-13.975, 11.741, 20.608], [2.976, 4.62, 20.606], [-4.389, 4.133, 22.632], [-2.402, 6.075, 22.604], [-5.142, 6.829, 22.624], [-7.845, 7.588, 22.654], [-3.141, 8.785, 22.619], [-5.861, 9.522, 22.639], [-8.588, 10.252, 22.616], [-11.303, 11.018, 22.614], [-13.974, 11.753, 22.61], [-10.548, 8.308, 22.615], [-9.311, 12.96, 22.589], [-11.999, 13.702, 22.599], [1.024, 2.651, 22.6], [-1.687, 3.386, 22.617], [2.981, 4.63, 22.608], [0.294, 5.362, 22.615]]}}, {"contact_face": "(0001)", "contact_strains_percent": [-1.5, -5.2], "area_angstrom2": 77.2, "formula": "As20Co36Ga50O74P25Pt24", "electron_barrier_eV": 1.05, "hole_barrier_eV": 0.76, "interface_energy_J_per_m2": -1.79, "rough_electron_barriers_at_the_semiconductors_upper_and_lower_faces_from_the_field_in_its_middle_eV": [1.64, 0.46], "depth_of_the_deepest_atom_whose_bonding_differs_from_the_bulks_angstrom": 3.8, "k_mesh": [6, 2, 1], "largest_force_eV_per_angstrom": 0.102, "relaxation_settled": true, "thickest_mixed_layer_angstrom": 1.0, "contact_atoms": 134, "contact_atoms_over_3.6_angstrom_from_the_semiconductors": 80, "structure_from_the_learned_potential": {"lattice_angstrom": [[3.93, 3.931, 0.0], [-11.791, 7.861, 0.0], [-0.296, 2.503, 42.229]], "species": ["O", "O", "O", "O", "O", "O", "O", "O", "O", "O", "O", "O", "Co", "Co", "Co", "Co", "Co", "Co", "Co", "Co", "Co", "Co", "Co", "Co", "O", "O", "O", "O", "O", "O", "O", "O", "O", "O", "O", "O", "Ga", "Ga", "Ga", "Ga", "Ga", "O", "P", "P", "P", "P", "P", "Ga", "Ga", "Ga", "Ga", "Ga", "As", "As", "As", "As", "As", "Ga", "Ga", "Ga", "Ga", "Ga", "P", "P", "P", "P", "P", "Ga", "Ga", "Ga", "Ga", "Ga", "As", "As", "As", "As", "As", "Ga", "Ga", "Ga", "Ga", "Ga", "P", "P", "P", "P", "P", "Ga", "Ga", "Ga", "Ga", "Ga", "As", "As", "As", "As", "As", "Ga", "Ga", "Ga", "Ga", "Ga", "P", "P", "P", "P", "P", "Ga", "Ga", "Ga", "Ga", "Ga", "As", "As", "As", "As", "As", "Ga", "Ga", "Ga", "Ga", "Ga", "P", "P", "P", "P", "P", "O", "Ga", "Ga", "Ga", "Ga", "Ga", "O", "O", "O", "O", "O", "O", "O", "O", "O", "O", "O", "O", "Co", "Co", "Co", "Co", "Co", "Co", "Co", "Co", "Co", "Co", "Co", "Co", "O", "O", "O", "O", "O", "O", "O", "O", "O", "O", "O", "O", "Pt", "Pt", "Pt", "Pt", "Pt", "Pt", "Pt", "Pt", "Pt", "Pt", "Pt", "Pt", "O", "O", "O", "O", "O", "O", "O", "O", "O", "O", "O", "O", "Co", "Co", "Co", "Co", "Co", "Co", "Co", "Co", "Co", "Co", "Co", "Co", "O", "O", "O", "O", "O", "O", "O", "O", "O", "O", "O", "O", "Pt", "Pt", "Pt", "Pt", "Pt", "Pt", "Pt", "Pt", "Pt", "Pt", "Pt", "Pt"], "cartesian_positions_angstrom": [[-0.146, 6.191, -17.593], [-2.801, 6.856, -17.57], [-2.104, 4.171, -17.567], [-4.725, 4.86, -17.531], [-7.354, 5.551, -17.514], [-5.424, 7.478, -17.514], [-6.068, 10.129, -17.532], [0.484, 3.577, -17.551], [-8.032, 8.151, -17.508], [-8.69, 10.802, -17.526], [-1.426, 1.589, -17.511], [-10.635, 8.821, -17.501], [-1.668, 5.739, -16.655], [-3.639, 3.739, -16.548], [-4.939, 8.995, -16.547], [-6.263, 4.402, -16.522], [-4.281, 6.402, -16.53], [0.948, 5.091, -16.578], [1.586, 2.498, -16.568], [-7.583, 9.681, -16.541], [-6.928, 7.052, -16.496], [-0.993, 3.11, -16.534], [-9.542, 7.698, -16.514], [-0.346, 0.482, -16.478], [-1.22, 7.193, -15.58], [-3.849, 7.905, -15.544], [-3.153, 5.259, -15.531], [-5.797, 5.932, -15.477], [-0.595, 4.669, -15.52], [-6.466, 8.638, -15.492], [-2.496, 2.613, -15.497], [2.041, 4.032, -15.504], [-9.126, 9.263, -15.475], [-8.487, 6.546, -15.427], [-7.085, 11.114, -15.448], [0.05, 1.929, -15.125], [-1.854, 5.235, -14.158], [-5.942, 9.979, -14.125], [-1.662, 1.674, -14.046], [1.7, 1.851, -13.915], [-5.818, 6.016, -13.648], [-2.416, 6.676, -13.174], [-5.852, 8.042, -12.556], [1.98, 3.782, -12.575], [-1.872, 3.589, -12.555], [-9.876, 7.822, -12.54], [-5.943, 4.045, -12.384], [-7.857, 7.912, -11.217], [-3.855, 3.895, -11.208], [0.035, 3.882, -11.186], [-7.879, 11.725, -11.157], [-3.981, 8.0, -11.053], [-3.908, 5.905, -9.801], [0.001, 5.864, -9.774], [0.0, 1.924, -9.754], [-7.872, 9.808, -9.713], [-7.871, 6.01, -9.689], [-1.969, 1.953, -8.312], [-1.963, 5.89, -8.316], [-5.86, 5.899, -8.31], [1.945, 1.95, -8.286], [-5.906, 9.846, -8.267], [-9.834, 7.866, -6.936], [-5.893, 3.927, -6.974], [-5.883, 7.86, -6.96], [1.961, 3.924, -6.963], [-1.968, 3.924, -6.973], [-7.861, 7.862, -5.61], [-3.93, 3.931, -5.61], [-3.93, 7.862, -5.61], [0.0, 0.0, -5.61], [0.0, 3.931, -5.61], [-7.861, 9.827, -4.171], [-3.93, 5.896, -4.171], [-7.861, 5.896, -4.171], [0.0, 1.965, -4.171], [0.0, 5.896, -4.171], [-9.826, 9.827, -2.731], [-5.896, 5.896, -2.731], [-5.896, 9.827, -2.731], [-1.965, 1.965, -2.731], [-1.965, 5.896, -2.731], [-9.826, 7.862, -1.39], [-5.896, 3.931, -1.39], [-5.896, 7.862, -1.39], [1.965, 3.931, -1.39], [-1.965, 3.931, -1.39], [-7.861, 7.862, -0.048], [-3.93, 3.931, -0.048], [-3.93, 7.862, -0.048], [0.0, 0.0, -0.048], [0.0, 3.931, -0.048], [-7.861, 9.827, 1.39], [-3.93, 5.896, 1.39], [-7.861, 5.896, 1.39], [0.0, 1.965, 1.39], [0.0, 5.896, 1.39], [-9.826, 9.827, 2.83], [-5.896, 5.896, 2.83], [-5.896, 9.827, 2.83], [-1.965, 1.965, 2.83], [-1.965, 5.896, 2.83], [-9.826, 7.862, 4.172], [-5.896, 3.931, 4.172], [-5.896, 7.862, 4.172], [1.965, 3.931, 4.172], [-1.965, 3.931, 4.172], [-7.861, 7.862, 5.513], [-3.93, 3.931, 5.513], [-3.93, 7.862, 5.513], [0.0, 0.0, 5.513], [0.0, 3.931, 5.513], [-7.854, 9.85, 6.914], [-3.927, 5.884, 6.926], [-7.756, 5.917, 7.006], [0.012, 1.961, 6.955], [-0.003, 5.868, 6.922], [-5.876, 9.925, 8.32], [-9.782, 9.847, 8.358], [-1.992, 1.919, 8.346], [-1.976, 5.781, 8.357], [-5.643, 5.932, 8.68], [-1.925, 7.724, 9.601], [-9.865, 7.948, 9.736], [1.995, 3.92, 9.741], [-1.965, 3.798, 9.735], [-6.029, 8.084, 9.752], [-4.27, 5.913, 10.246], [-3.925, 7.644, 10.748], [0.0, 3.665, 10.986], [-3.965, 4.259, 11.016], [-0.004, 0.26, 11.172], [-7.947, 7.974, 11.169], [0.292, 1.964, 12.347], [-10.821, 7.254, 12.608], [-8.734, 9.159, 12.61], [-0.249, 4.573, 12.598], [-8.132, 6.637, 12.591], [2.422, 3.947, 12.635], [-4.788, 3.332, 12.605], [-3.617, 7.878, 12.602], [-2.242, 2.632, 12.641], [-2.946, 5.189, 12.61], [-6.232, 8.518, 12.698], [-5.529, 5.902, 12.694], [-10.304, 8.753, 13.628], [-1.14, 1.548, 13.625], [-2.457, 6.763, 13.588], [-5.746, 10.054, 13.632], [0.864, 3.484, 13.655], [0.199, 6.123, 13.626], [-1.799, 4.136, 13.627], [-7.042, 5.472, 13.629], [-8.325, 10.697, 13.689], [-5.1, 7.418, 13.663], [-4.428, 4.815, 13.691], [-7.687, 8.087, 13.753], [-0.018, 0.446, 14.645], [-0.655, 3.057, 14.629], [1.944, 2.377, 14.651], [-1.346, 5.678, 14.612], [1.296, 4.99, 14.638], [-9.248, 7.651, 14.662], [-4.646, 8.969, 14.64], [-5.967, 4.338, 14.631], [-3.291, 3.681, 14.653], [-3.943, 6.336, 14.648], [-7.219, 9.605, 14.698], [-6.59, 6.947, 14.691], [-5.946, 4.346, 16.642], [-3.305, 3.688, 16.649], [-3.962, 6.321, 16.649], [-1.347, 5.666, 16.627], [1.28, 5.001, 16.652], [-0.035, 0.43, 16.662], [-9.224, 7.636, 16.676], [-0.683, 3.047, 16.646], [1.933, 2.384, 16.668], [-7.238, 9.596, 16.693], [-4.636, 8.949, 16.654], [-6.591, 6.962, 16.682], [-5.936, 4.355, 18.65], [-3.311, 3.696, 18.652], [-3.972, 6.318, 18.654], [-1.345, 5.659, 18.645], [1.274, 5.007, 18.661], [-0.04, 0.422, 18.674], [-9.212, 7.632, 18.683], [-0.692, 3.041, 18.66], [1.929, 2.388, 18.677], [-7.248, 9.596, 18.692], [-4.631, 8.943, 18.668], [-6.595, 6.98, 18.68], [-5.482, 5.866, 19.66], [-2.86, 5.21, 19.651], [-3.519, 7.831, 19.658], [-4.827, 3.244, 19.648], [-2.206, 2.591, 19.662], [0.412, 1.937, 19.676], [-8.76, 9.144, 19.689], [-0.241, 4.555, 19.661], [2.377, 3.903, 19.678], [-10.726, 7.18, 19.688], [-8.106, 6.522, 19.68], [-6.139, 8.488, 19.685], [-5.026, 7.376, 20.672], [-2.409, 6.726, 20.652], [-6.993, 5.41, 20.663], [-4.373, 4.756, 20.646], [-1.756, 4.106, 20.667], [0.863, 3.453, 20.68], [-8.31, 10.661, 20.691], [0.209, 6.072, 20.657], [-1.102, 1.487, 20.677], [-10.275, 8.694, 20.686], [-7.652, 8.034, 20.69], [-5.686, 10.003, 20.689], [-2.41, 6.706, 22.654], [0.2, 6.071, 22.66], [-4.376, 4.759, 22.641], [-1.748, 4.098, 22.678], [0.861, 3.45, 22.694], [-8.317, 10.654, 22.701], [-5.701, 9.993, 22.696], [-1.112, 1.491, 22.682], [-10.284, 8.693, 22.691], [-7.655, 8.039, 22.699], [-5.028, 7.37, 22.684], [-7.011, 5.416, 22.66]]}, "structure_relaxed_in_r2scan": {"lattice_angstrom": [[3.93, 3.931, 0.0], [-11.791, 7.861, 0.0], [-0.294, 2.497, 42.263]], "species": ["O", "O", "O", "O", "O", "O", "O", "O", "O", "O", "O", "O", "Co", "Co", "Co", "Co", "Co", "Co", "Co", "Co", "Co", "Co", "Co", "Co", "O", "O", "O", "O", "O", "O", "O", "O", "O", "O", "O", "O", "Ga", "Ga", "Ga", "Ga", "Ga", "O", "P", "P", "P", "P", "P", "Ga", "Ga", "Ga", "Ga", "Ga", "As", "As", "As", "As", "As", "Ga", "Ga", "Ga", "Ga", "Ga", "P", "P", "P", "P", "P", "Ga", "Ga", "Ga", "Ga", "Ga", "As", "As", "As", "As", "As", "Ga", "Ga", "Ga", "Ga", "Ga", "P", "P", "P", "P", "P", "Ga", "Ga", "Ga", "Ga", "Ga", "As", "As", "As", "As", "As", "Ga", "Ga", "Ga", "Ga", "Ga", "P", "P", "P", "P", "P", "Ga", "Ga", "Ga", "Ga", "Ga", "As", "As", "As", "As", "As", "Ga", "Ga", "Ga", "Ga", "Ga", "P", "P", "P", "P", "P", "O", "Ga", "Ga", "Ga", "Ga", "Ga", "O", "O", "O", "O", "O", "O", "O", "O", "O", "O", "O", "O", "Co", "Co", "Co", "Co", "Co", "Co", "Co", "Co", "Co", "Co", "Co", "Co", "O", "O", "O", "O", "O", "O", "O", "O", "O", "O", "O", "O", "Pt", "Pt", "Pt", "Pt", "Pt", "Pt", "Pt", "Pt", "Pt", "Pt", "Pt", "Pt", "O", "O", "O", "O", "O", "O", "O", "O", "O", "O", "O", "O", "Co", "Co", "Co", "Co", "Co", "Co", "Co", "Co", "Co", "Co", "Co", "Co", "O", "O", "O", "O", "O", "O", "O", "O", "O", "O", "O", "O", "Pt", "Pt", "Pt", "Pt", "Pt", "Pt", "Pt", "Pt", "Pt", "Pt", "Pt", "Pt"], "cartesian_positions_angstrom": [[-0.149, 6.216, -17.61], [-2.798, 6.876, -17.586], [-2.122, 4.211, -17.598], [-4.725, 4.882, -17.547], [-7.359, 5.569, -17.533], [-5.421, 7.499, -17.534], [-6.07, 10.147, -17.545], [0.482, 3.6, -17.591], [-8.039, 8.17, -17.525], [-8.672, 10.829, -17.562], [-1.431, 1.609, -17.553], [-10.645, 8.836, -17.524], [-1.666, 5.761, -16.66], [-3.635, 3.758, -16.562], [-4.944, 9.016, -16.559], [-6.264, 4.42, -16.542], [-4.277, 6.423, -16.546], [0.949, 5.109, -16.602], [1.563, 2.518, -16.596], [-7.593, 9.706, -16.552], [-6.935, 7.077, -16.513], [-0.987, 3.118, -16.578], [-9.554, 7.72, -16.521], [-0.354, 0.515, -16.507], [-1.216, 7.221, -15.59], [-3.848, 7.928, -15.557], [-3.146, 5.269, -15.527], [-5.803, 5.945, -15.491], [-0.597, 4.681, -15.533], [-6.47, 8.664, -15.499], [-2.485, 2.611, -15.508], [2.03, 4.055, -15.54], [-9.146, 9.281, -15.483], [-8.502, 6.56, -15.432], [-7.09, 11.124, -15.459], [0.031, 1.885, -14.835], [-1.85, 5.186, -14.149], [-5.942, 9.988, -14.114], [-1.661, 1.651, -14.008], [1.673, 1.818, -13.882], [-5.8, 5.996, -13.662], [-2.382, 6.642, -13.159], [-5.85, 8.029, -12.561], [1.98, 3.761, -12.551], [-1.902, 3.572, -12.528], [-9.842, 7.802, -12.509], [-5.937, 4.031, -12.402], [-7.844, 7.886, -11.205], [-3.857, 3.904, -11.205], [0.034, 3.865, -11.185], [-7.875, 11.719, -11.165], [-3.981, 7.983, -11.067], [-3.914, 5.904, -9.787], [-0.005, 5.863, -9.773], [0.001, 1.914, -9.742], [-7.866, 9.799, -9.71], [-7.864, 5.987, -9.676], [-1.972, 1.948, -8.31], [-1.96, 5.888, -8.311], [-5.862, 5.893, -8.294], [1.949, 1.944, -8.285], [-5.91, 9.839, -8.261], [-9.832, 7.862, -6.937], [-5.891, 3.923, -6.969], [-5.884, 7.858, -6.958], [1.962, 3.921, -6.963], [-1.969, 3.921, -6.973], [-7.861, 7.862, -5.61], [-3.93, 3.931, -5.61], [-3.93, 7.862, -5.61], [0.0, 0.0, -5.61], [0.0, 3.931, -5.61], [-7.861, 9.827, -4.171], [-3.93, 5.896, -4.171], [-7.861, 5.896, -4.171], [0.0, 1.965, -4.171], [0.0, 5.896, -4.171], [-9.826, 9.827, -2.731], [-5.896, 5.896, -2.731], [-5.896, 9.827, -2.731], [-1.965, 1.965, -2.731], [-1.965, 5.896, -2.731], [-9.826, 7.862, -1.39], [-5.896, 3.931, -1.39], [-5.896, 7.862, -1.39], [1.965, 3.931, -1.39], [-1.965, 3.931, -1.39], [-7.861, 7.862, -0.048], [-3.93, 3.931, -0.048], [-3.93, 7.862, -0.048], [0.0, 0.0, -0.048], [0.0, 3.931, -0.048], [-7.861, 9.827, 1.39], [-3.93, 5.896, 1.39], [-7.861, 5.896, 1.39], [0.0, 1.965, 1.39], [0.0, 5.896, 1.39], [-9.826, 9.827, 2.83], [-5.896, 5.896, 2.83], [-5.896, 9.827, 2.83], [-1.965, 1.965, 2.83], [-1.965, 5.896, 2.83], [-9.826, 7.862, 4.172], [-5.896, 3.931, 4.172], [-5.896, 7.862, 4.172], [1.965, 3.931, 4.172], [-1.965, 3.931, 4.172], [-7.861, 7.862, 5.513], [-3.93, 3.931, 5.513], [-3.93, 7.862, 5.513], [0.0, 0.0, 5.513], [0.0, 3.931, 5.513], [-7.845, 9.849, 6.912], [-3.936, 5.884, 6.92], [-7.738, 5.912, 7.002], [0.009, 1.961, 6.95], [-0.01, 5.873, 6.925], [-5.867, 9.914, 8.309], [-9.78, 9.848, 8.346], [-1.99, 1.908, 8.341], [-1.988, 5.771, 8.353], [-5.637, 5.92, 8.682], [-1.932, 7.714, 9.604], [-9.858, 7.941, 9.718], [1.997, 3.91, 9.744], [-1.964, 3.788, 9.73], [-6.028, 8.076, 9.757], [-4.239, 5.899, 10.239], [-3.93, 7.626, 10.756], [-0.0, 3.647, 10.982], [-3.962, 4.234, 10.983], [0.014, 0.255, 11.133], [-7.958, 7.967, 11.145], [0.285, 1.942, 12.318], [-10.826, 7.252, 12.614], [-8.734, 9.161, 12.616], [-0.246, 4.56, 12.604], [-8.131, 6.644, 12.591], [2.422, 3.936, 12.652], [-4.78, 3.331, 12.604], [-3.606, 7.878, 12.61], [-2.233, 2.622, 12.648], [-2.937, 5.187, 12.615], [-6.219, 8.526, 12.707], [-5.52, 5.91, 12.696], [-10.301, 8.749, 13.635], [-1.135, 1.538, 13.628], [-2.449, 6.76, 13.598], [-5.74, 10.054, 13.643], [0.868, 3.478, 13.667], [0.204, 6.118, 13.631], [-1.797, 4.129, 13.63], [-7.031, 5.478, 13.636], [-8.323, 10.696, 13.694], [-5.092, 7.42, 13.673], [-4.421, 4.815, 13.689], [-7.68, 8.09, 13.749], [-0.012, 0.441, 14.657], [-0.655, 3.047, 14.638], [1.948, 2.372, 14.665], [-1.341, 5.672, 14.618], [1.301, 4.987, 14.651], [-9.242, 7.651, 14.672], [-4.636, 8.972, 14.651], [-5.961, 4.34, 14.64], [-3.29, 3.678, 14.656], [-3.937, 6.333, 14.654], [-7.212, 9.605, 14.705], [-6.584, 6.953, 14.697], [-5.942, 4.351, 16.645], [-3.302, 3.69, 16.649], [-3.956, 6.326, 16.652], [-1.344, 5.669, 16.631], [1.284, 5.0, 16.655], [-0.028, 0.431, 16.668], [-9.22, 7.643, 16.679], [-0.678, 3.047, 16.65], [1.938, 2.386, 16.675], [-7.231, 9.6, 16.696], [-4.631, 8.957, 16.661], [-6.585, 6.968, 16.684], [-5.935, 4.362, 18.656], [-3.31, 3.701, 18.654], [-3.971, 6.324, 18.66], [-1.343, 5.664, 18.647], [1.278, 5.01, 18.663], [-0.037, 0.428, 18.679], [-9.209, 7.638, 18.688], [-0.688, 3.046, 18.662], [1.931, 2.393, 18.682], [-7.246, 9.601, 18.698], [-4.629, 8.949, 18.676], [-6.593, 6.984, 18.686], [-5.482, 5.872, 19.672], [-2.859, 5.216, 19.658], [-3.518, 7.838, 19.669], [-4.826, 3.251, 19.655], [-2.204, 2.597, 19.667], [0.414, 1.943, 19.685], [-8.758, 9.15, 19.701], [-0.24, 4.562, 19.668], [2.38, 3.909, 19.687], [-10.724, 7.185, 19.698], [-8.104, 6.529, 19.691], [-6.138, 8.494, 19.696], [-5.027, 7.383, 20.691], [-2.407, 6.73, 20.664], [-6.994, 5.417, 20.681], [-4.372, 4.762, 20.662], [-1.754, 4.112, 20.677], [0.864, 3.461, 20.696], [-8.309, 10.667, 20.71], [0.211, 6.078, 20.668], [-1.103, 1.494, 20.688], [-10.275, 8.7, 20.705], [-7.652, 8.041, 20.709], [-5.687, 10.009, 20.707], [-2.413, 6.725, 22.668], [0.203, 6.086, 22.67], [-4.377, 4.773, 22.66], [-1.748, 4.111, 22.688], [0.862, 3.463, 22.711], [-8.317, 10.665, 22.72], [-5.699, 10.005, 22.715], [-1.1, 1.503, 22.698], [-10.282, 8.706, 22.713], [-7.655, 8.052, 22.718], [-5.027, 7.382, 22.701], [-7.01, 5.43, 22.681]]}}], "notes_on_the_results": {"notes": ["in 1 of its 2 cells the two crystals have mixed, so the interface isn't abrupt: the barrier there is that of the mixed layer found, and not of the contact's own crystal and face, and the interface energy includes the heat of that reaction, as far as this thin cell and short search let it go", "the search could add or remove atoms at the chemical potentials given, as if from a reservoir, and the interface energy includes what that gained; had the two crystals been their only source, with pure elements left over or the alloy's proportions shifted, the same cells would give 0.59 J/m², or less if those elements reacted in turn", "along (001) this ordered alloy is a stack of pure planes, and the search tried only three of each face's four endings, so which parent compound's layer meets the contact, and a surplus of up to a plane, may come from that limit or from only a slight preference"]}, "run_times": ["structure search with the learned potential PET-MAD, 3 runs (229 to 296 atoms): 922 to 1,834 s each on 16 vCPUs (AMD EPYC).", "r²SCAN relaxation in our DFT code, 2 runs (229 to 296 atoms): 484 to 1,097 s each on 60 vCPUs (AMD EPYC, Intel Xeon).", "r²SCAN single point in our DFT code (296 atoms): 1,990 s on 60 vCPUs (AMD EPYC).", "r²SCAN single point in our DFT code (229 atoms): 284 s on 60 vCPUs (AMD EPYC)."]}